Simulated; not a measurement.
{"material": "amorphous Hf₆₈Zr₁₇Al₁₀Si₅ oxide", "nominal_atomic_percent": {"Al": 3.39, "Hf": 23.05, "O": 66.1, "Si": 1.69, "Zr": 5.76}, "how_its_cells_were_made": "The learned potential PET-MAD-S 1.6 cooled 6 melts of about 100 atoms (starting temperature 4300 to 4500 K) at 94 to 99 K/ps, with its pressure corrected to DFT's, to 45% of their starting temperature, and then to 300 K in a few ps. VASP, in r²SCAN+rVV10 without spin, then relaxed each glass's atoms and volume at 0 K. Springs kept the hot anions from pairing. So fast a quench leaves more disorder than a real glass has, and the composition may really crystallise or unmix.", "cell": "Number 6 of 6. One cell's values scatter about the glass's.", "atoms_in_the_cell": {"Al": 2, "Hf": 23, "O": 65, "Si": 2, "Zr": 6}, "structure": {"method": "A learned potential's quench, last relaxed in r²SCAN+rVV10 by our DFT code.", "cubic_cell_side_angstrom": 10.513, "positions_angstrom": {"Al": [[6.62, 4.32, 4.35], [7.43, 5.13, 7.22]], "Hf": [[2.17, 7.34, 8.2], [3.81, 8.89, 0.17], [0.69, 2.48, 4.64], [1.35, 10.23, 2.63], [5.63, 2.54, 8.18], [9.17, 4.51, 2.16], [1.75, 7.17, 4.55], [8.88, 9.86, 4.06], [9.23, 1.5, 0.64], [5.4, 9.99, 2.91], [0.28, 4.94, 7.21], [7.05, 0.03, 6.5], [6.64, 10.3, 9.91], [5.48, 5.96, 10.23], [10.36, 9.49, 9.81], [5.96, 3.03, 1.05], [3.78, 2.5, 3.52], [9.07, 6.77, 5.21], [3.95, 5.83, 2.68], [9.41, 2.13, 7.51], [5.31, 7.98, 7.93], [3.98, 4.7, 6.26], [5.93, 7.4, 4.77]], "O": [[7.32, 3.62, 2.72], [0.37, 5.9, 5.29], [9.09, 6.24, 7.2], [9.37, 7.79, 10.08], [4.09, 2.36, 1.38], [6.94, 9.31, 8.07], [3.12, 9.81, 1.81], [0.56, 6.11, 8.99], [2.25, 5.48, 7.12], [5.85, 1.71, 2.84], [5.13, 0.88, 9.18], [5.69, 8.22, 9.95], [8.57, 1.22, 2.77], [1.92, 6.76, 2.55], [7.23, 1.63, 0.23], [5.7, 3.87, 9.71], [2.85, 0.24, 6.66], [10.02, 8.95, 2.57], [9.75, 0.96, 9.2], [10.03, 5.98, 1.04], [1.95, 9.17, 4.24], [0.62, 9.14, 8.01], [5.43, 10.04, 0.97], [10.03, 3.43, 6.01], [5.11, 6.63, 6.4], [4.06, 6.43, 8.77], [5.21, 4.87, 1.4], [5.85, 5.85, 3.58], [7.42, 2.76, 4.97], [3.9, 6.99, 0.89], [6.95, 0.28, 4.38], [4.08, 0.47, 4.29], [5.15, 9.28, 6.09], [1.72, 8.25, 10.27], [6.89, 6.2, 8.59], [10.17, 8.47, 5.14], [7.42, 5.53, 5.44], [0.67, 3.24, 8.29], [2.52, 3.04, 5.21], [8.41, 4.05, 0.29], [7.44, 1.53, 7.84], [0.17, 0.48, 4.25], [8.97, 0.26, 6.1], [0.39, 0.19, 0.88], [7.36, 6.45, 0.61], [8.76, 6.36, 3.2], [2.9, 4.14, 2.67], [2.28, 1.57, 9.9], [4.69, 8.23, 3.47], [8.62, 4.05, 8.12], [3.6, 8.88, 8.58], [3.71, 3.14, 7.66], [0.01, 2.95, 1.11], [2.28, 4.69, 0.16], [3.35, 6.0, 4.67], [4.92, 3.77, 4.58], [0.67, 1.28, 6.69], [10.36, 3.79, 3.49], [8.46, 9.9, 0.34], [2.16, 8.02, 6.38], [1.9, 1.71, 2.87], [5.31, 1.23, 6.44], [5.92, 4.19, 6.98], [7.65, 8.38, 5.32], [7.27, 8.91, 2.75]], "Si": [[4.24, 0.15, 5.88], [7.31, 1.86, 3.64]], "Zr": [[2.18, 1.92, 8.01], [8.79, 5.75, 9.66], [2.08, 2.87, 0.92], [0.94, 9.81, 6.08], [8.53, 7.85, 1.56], [1.43, 6.36, 0.61]]}}, "density": {"method": "The volume that VASP's r²SCAN+rVV10 gave after the learned potential's quench.", "known_error": "It was 4% from the measured density (root mean square) in 45 oxide glasses and dense films.", "g_per_cm3": 8.29}, "thermal_conductivity": {"method": "Calculated by the harmonic theory of Allen and Feldman, in r²SCAN+rVV10 without spin, by our plane-wave PAW DFT code. That relaxed the cell's atoms again at its volume, to 0.003 eV/Å, and found its force constants by perturbation theory, at 500 eV and Γ. They were interpolated to 4×4×4 wavevectors, with the long-ranged forces of the Born charges. A mode's diffusivity sums its couplings to the others by the heat flux, and we gave that sum's delta function a Gaussian's standard deviation of 1.2 meV, which is four spacings of the lower half of the modes. The modes have Bose–Einstein statistics, and the structure is frozen at every temperature. Anharmonicity, the long free paths of sound waves, any electrons' heat and a film's interfaces are left out.", "known_error": "It usually reads low, and it failed its check on films. For about 55 bulk oxide glasses at room temperature, it gave a median 0.8 of the measured value, and 0.65 to 1.1 for eight in ten. About a quarter of those were measured as diffusivities, which we multiplied by our own heat capacities. For 19 oxide and nitride films the median was 0.8 too, but that range was 0.5 to 1.6, and it predicted the changes between one laboratory's films no better than assuming none. In–Zn and In–Ga–Zn oxides read 0.45 to 0.75, and no oxide of Hf or Zr could be checked. Other temperatures are nearly unchecked, and the cold values can be much lower still, as Si₃N₄'s was at 100 K.", "cautions": ["Some of these results are doubtful; see the notes after them."], "at_300_k_w_per_m_k": 0.876, "along_x_y_and_z_at_300_k_w_per_m_k": [0.853, 0.848, 0.926], "by_temperature_w_per_m_k": {"100 K": 0.413, "150 K": 0.582, "200 K": 0.713, "250 K": 0.808, "300 K": 0.876, "400 K": 0.961, "500 K": 1.01, "600 K": 1.04}, "notes_on_the_results": {"cautions": ["In this cell, some interpolated modes away from Γ are imaginary, and are left out."]}}, "dielectric_response": {"method": "Perturbation theory in r²SCAN+rVV10 by our DFT code, on a shifted 2×2×2 mesh, with the ions' part from the harmonic modes at Γ. One soft mode can dominate that part in a cell.", "known_error": "These weren't themselves checked against measurements. In 356 oxide cells both constants were a median 2% above those of a method in VASP, whose static constant erred by about 25% against measured oxides. That one was 1.6 to 1.8 times too high for five of nine films with much La or Zr, and only 0.4 to 0.6 of the four highest measured constants, those of Nb₂O₅, SrTa₂O₆, LaLuO₃ and a bismuth borate.", "electronic_dielectric_constant": 4.39, "static_dielectric_constant": 20.6, "mean_born_charges_e": {"Al": 3.13, "Hf": 5.0, "O": -2.45, "Si": 3.55, "Zr": 5.12}}, "run_times": ["r²SCAN+rVV10 relaxation, perturbation theory with a field and Allen–Feldman sums in our DFT code (98 atoms): 773 s on 16 vCPUs (AMD EPYC)."]}